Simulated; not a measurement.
{"formula": "CsPaV2O7", "space_group": "P4/mmm", "property": "orbital make-up of the electronic states", "method": {"name": "r²SCAN, with Löwdin's projections of the states", "program": "our DFT code", "known_error": "In our tests on 61 crystals, our DFT code and VASP agreed within 0.05 eV on a centre and 1 point on a share nine times in ten, but another choice of orbitals often changes a share by 10 to 60% of itself, and typically moves a centre by 0.1 eV, or by 0.3 for an early metal's d and 0.7 for a metal's p."}, "notes": ["Our DFT code projects the states on free atoms' orbitals, made orthogonal by Löwdin's method, and our own script averages over energy, so counts and shares are approximate.", "A shell's centre is the mean energy of the middle 80% of its filled states, over all its element's atoms, and its marks are the means around their 10% and 90% points. Its count includes its share of the bonds, so a formally empty shell has one too.", "What a shell has below the lowest energy that is counted, as in the 2s bands of N, O and F, is left out, so its count can be short.", "Energies are from the valence-band top, and states are counted down to −12 eV, or −17 for Cs 5p. A shell may have gaps between its marks, so its centre is a mean and needn't be a level. Weight in a distant band can pull a mark far out, and the centre too.", "In reality the 5f states of Pa are much changed by spin–orbit coupling and by correlation, which are left out, so their figures are only a rough guide.", "The shares of the highest filled and the lowest empty state are means over any states that are degenerate with them. Those within 0.3 eV can differ, since a flatter band nearby can outweigh that state.", "The rest of the states lies in shells that aren't named, such as most elements' outer s, or in no orbital, as between the atoms. Most metals' empty p shells aren't projected on, so their neighbours' counts and shares take in part of that weight.", "The empty d shell of Cs isn't projected on, so the other atoms' shares take in part of that weight.", "The d shell of Pa is wide enough to take in part of the neighbours' states, so its weight in the filled states can be too high.", "These states are calculated without spin–orbit coupling, which would split Cs 5p.", "The remaining notes are on the crystal's structure and ground state.", "Few compounds of Pa have been made, so a missing competing phase is likelier than usual.", "r²SCAN can choose the wrong magnetic order, or give one to a crystal that really has none."], "caution": "The crystal's structure or ground state is in some doubt; see the notes after the results.", "values": {"filled_shells": {"Cs 5p": {"electrons_per_atom": 5.9, "centre_eV": -8.43, "lower_mark_eV": -9.1, "upper_mark_eV": -7.3}, "Pa 6d": {"electrons_per_atom": 1.4, "centre_eV": -5.54, "lower_mark_eV": -7.0, "upper_mark_eV": -3.0}, "Pa 5f": {"electrons_per_atom": 1.4, "centre_eV": -3.71, "lower_mark_eV": -6.1, "upper_mark_eV": -0.7}, "V 3d": {"electrons_per_atom": 3.0, "centre_eV": -3.93, "lower_mark_eV": -6.5, "upper_mark_eV": -0.1}, "O 2p": {"electrons_per_atom": 4.8, "centre_eV": -4.4, "lower_mark_eV": -6.6, "upper_mark_eV": -2.4}}, "shares_within_0.3_eV_of_the_valence_band_top_percent": {"V 3d": 75, "O 2p": 12, "Pa 5f": 10, "Pa 6d": 2, "the rest": 1}, "shares_within_0.3_eV_of_the_conduction_band_bottom_percent": {"Pa 5f": 93, "O 2p": 3, "V 3d": 2, "Pa 6d": 1, "the rest": 1}, "shares_of_the_highest_filled_state_percent": {"V 3d": 77, "O 2p": 15, "Pa 5f": 5, "Pa 6d": 2, "the rest": 1}, "shares_of_the_lowest_empty_state_percent": {"Pa 5f": 95, "O 2p": 2, "V 3d": 2, "the rest": 2}}, "structure": {"cell": {"a": 3.754, "c": 10.808}, "sites": [["Cs", "1a", 0, 0, 0], ["Pa", "1b", 0, 0, 0.5], ["V", "2h", 0.5, 0.5, 0.3053], ["O", "1d", 0.5, 0.5, 0.5], ["O", "2h", 0.5, 0.5, 0.1535], ["O", "4i", 0, 0.5, 0.3558]], "relaxed_in": "r²SCAN", "starting_structure": "a calculated one from the Alexandria database"}, "ground_state": {"method": "r²SCAN", "program": "our DFT code", "energy_above_hull_meV_per_atom": 89, "magnetic_order": "antiferromagnetic"}, "notes_on_the_results": {"notes": ["The highest energy at which Cs 5p holds most of the states is −7.53 eV, with no empty range between that and the next filled states.", "The remaining notes are on the crystal's structure and ground state.", "Without a U, the gap in r²SCAN of a compound with moments on an open d shell can be several times too narrow."]}, "run_times": {"this_property": ["Our DFT code, r²SCAN single point with density of states (22 atoms, 6×6×6 k-mesh, 11×11×11 k-mesh for the density of states, spin-polarised): 68 s on 16 vCPUs (Intel Xeon)."]}}